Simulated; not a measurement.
{"formula": "Mn2As", "space_group": "P4/nmm", "property": "core-level shift in X-ray photoemission", "of": {"line": "Mn 2p", "reference": "ferromagnetic MnP, in space group 62"}, "method": {"name": "r²SCAN without spin–orbit coupling, with a core electron lifted to the Fermi level on one atom in a supercell of 96 atoms, and the valence electrons relaxed (ΔSCF). Our own script subtracts the reference crystal's result", "program": "VASP 6.6.1", "known_error": "Our only tests on magnets were ten lines of Fe, Co, Ni, NiO, Co₃Sn₂S₂, CuBi₂O₄ and VN (to which r²SCAN gives moments), of which divalent Cu's lay 1.5 eV below the measured one, and the others from 0.7 below to 0.4 above, while in ionic oxides without moments most lines were about 1 eV too high."}, "notes": ["A positive shift is a higher binding energy than the reference's. The initial-state part is from the level's depth in the ground state, and the screening part is positive where the hole is screened less well than in the reference. Satellites, vibrations and surfaces are left out.", "The level's depth is from the crystal's own cell, and the screening part from two runs of the supercell with the same settings, with the hole and without. There the hole's atom is a species of its own, and the others may have softer PAW files.", "The reference was calculated at its measured structure.", "The remaining notes are on the crystal's structure and ground state.", "r²SCAN can give a metal moments that are too large, or that the real one lacks, and can choose the wrong order.", "r²SCAN's large moments on Mn made several metals' volumes over 5% too large in our tests."], "caution": "Some of these results are doubtful; see the notes after them.", "structure": {"origin_choice": 2, "cell": {"a": 3.868, "c": 6.292}, "sites": [["Mn", "2a", 0.75, 0.25, 0], ["Mn", "2c", 0.25, 0.25, 0.328], ["As", "2c", 0.25, 0.25, 0.7322]], "relaxed_in": "r²SCAN", "starting_structure": "a measured one from the Crystallography Open Database"}, "values": {"binding_energy_shift_eV": null, "counted_from": "the Fermi level", "reference_counted_from": "the Fermi level"}, "ground_state": {"method": "r²SCAN", "program": "our DFT code", "energy_above_hull_meV_per_atom": 0, "magnetic_order": "antiferromagnetic", "kind_of_order_is_decided_in_this_method": false}, "notes_on_the_results": {"notes": ["Without any hole, VASP's electrons ended with other moments or a much narrower gap, and so not in the crystal's own state. These numbers are that other state's, and aren't counted as this crystal's values.", "These are the figures that aren't counted. Mn1: 637.37 eV, which is 1.33 lower than in ferromagnetic MnP: −0.65 from the level's depth in the ground state, and −0.69 from the screening of the hole. Mn2: 638.00 eV, which is 0.70 lower than in ferromagnetic MnP: +0.09 from the level's depth in the ground state, and −0.79 from the screening of the hole. Their mean over the atoms is 637.68 eV, which is 1.02 lower than in ferromagnetic MnP: −0.28 from the level's depth in the ground state, and −0.74 from the screening of the hole.", "The spins were started in the crystal's antiferromagnetic order. The calculated moment on Mn, if it is real, would split the line into a multiplet. That is left out, since the level is averaged over both spins, so a spectrum's tallest peak may lie elsewhere.", "In the reference, the hole changes its atom's moment from 1.9 to 0.3 μB, which is part of the screening there.", "The remaining notes are on the crystal's structure and ground state.", "Its volume ends 6% larger than in the measured structure from which it began, which is beyond the usual error.", "The magnetic order is undecided, since the lowest states are too close to rank with confidence."]}, "run_times": {"this_property": ["VASP, r²SCAN ground state with its core levels, 2 runs (spin-polarised): 4.5 min (8 atoms, 896 k-points) and 6.2 min (12 atoms, 486 k-points) on 16 vCPUs.", "VASP, r²SCAN ΔSCF core-level binding energy from a ground state and a core-hole run, 3 runs (spin-polarised): from 39 min (32 atoms, 4×4×4 k-mesh) to 5.5 h (96 atoms, 3×3×3 k-mesh) on 16 vCPUs, summing to 6.8 h.", "Together these used 112 vCPU-hours.", "Its runs, timed or not, include those on its reference."]}}